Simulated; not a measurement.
{"formula": "K2MoI4O14", "space_group": "C2/c", "property": "electric field gradients and quadrupole couplings", "method": {"name": "r²SCAN", "program": "dft", "known_error": "In our tests on 74 crystals, 83 quadrupole couplings of various elements lay typically 10% from the measured ones, and within 25% four times in five, though small ones can be far off."}, "notes": ["The gradients are for atoms at rest. Vzz is the tensor's principal value of largest size. A coupling is the size of eQVzz/h, for the isotope's tabulated quadrupole moment Q (Stone, IAEA, INDC(NDS)-0833, 2021). A site's number counts its element's sites in the structure's order.", "Spin–orbit coupling is left out, which can move the gradients at and beside I. In our tests it moved some heavy elements' by next to nothing, and Bi's in Bi₂Se₃ by over half.", "The remaining notes are on the crystal's structure and ground state.", "In a wide-gap oxide of Ti, V, Nb, Ta, Mo or W, the gap in r²SCAN is typically 0 to 15% below the measured edge of absorption, by our tests."], "structure": {"cell": {"a": 12.906, "b": 6.155, "c": 17.608, "beta": 102.06}, "sites": [["K", "8f", 0.1841, -0.0039, 0.4639], ["Mo", "4e", 0, 0.8903, 0.25], ["I", "8f", 0.036, 0.4266, 0.5913], ["I", "8f", 0.2142, 0.4756, 0.3207], ["O", "8f", 0.0196, 0.1851, 0.8592], ["O", "8f", 0.0548, 0.3299, 0.9981], ["O", "8f", 0.107, 0.0613, 0.26], ["O", "8f", 0.11, 0.3937, 0.7468], ["O", "8f", 0.1369, 0.391, 0.3905], ["O", "8f", 0.1531, 0.2835, 0.5796], ["O", "8f", 0.2232, 0.2097, 0.1294]], "relaxed_in": "r²SCAN", "starting_structure": "a measured one from the Crystallography Open Database"}, "values": {"sites": {"K": {"Vzz_1e21_V_per_m2": 1.75, "asymmetry": 0.76, "isotope": "39K", "quadrupole_coupling_size_MHz": 2.55, "highest_NQR_line_MHz": 1.4}, "Mo": {"Vzz_1e21_V_per_m2": 6.26, "asymmetry": 0.62, "isotope": "95Mo", "quadrupole_coupling_size_MHz": 3.33, "highest_NQR_line_MHz": 0.939}, "I1": {"Vzz_1e21_V_per_m2": -59.5, "asymmetry": 0.47, "Vzz_axis": "at 51° to its shortest bond (to O)", "isotope": "127I", "quadrupole_coupling_size_MHz": 990, "highest_NQR_line_MHz": 285}, "I2": {"Vzz_1e21_V_per_m2": -56.7, "asymmetry": 0.28, "Vzz_axis": "at 54° to its shortest bond (to O)", "isotope": "127I", "quadrupole_coupling_size_MHz": 944, "highest_NQR_line_MHz": 279}, "O1": {"Vzz_1e21_V_per_m2": 11.7, "asymmetry": 0.42, "isotope": "17O", "quadrupole_coupling_size_MHz": 7.24, "highest_NQR_line_MHz": 2.1}, "O2": {"Vzz_1e21_V_per_m2": 14.9, "asymmetry": 0.36, "isotope": "17O", "quadrupole_coupling_size_MHz": 9.22, "highest_NQR_line_MHz": 2.7}, "O3": {"Vzz_1e21_V_per_m2": 3.59, "asymmetry": 0.3, "isotope": "17O", "quadrupole_coupling_size_MHz": 2.22, "highest_NQR_line_MHz": 0.656}, "O4": {"Vzz_1e21_V_per_m2": 13.5, "asymmetry": 0.18, "isotope": "17O", "quadrupole_coupling_size_MHz": 8.36, "highest_NQR_line_MHz": 2.49}, "O5": {"Vzz_1e21_V_per_m2": 14.7, "asymmetry": 0.19, "isotope": "17O", "quadrupole_coupling_size_MHz": 9.12, "highest_NQR_line_MHz": 2.72}, "O6": {"Vzz_1e21_V_per_m2": 14.5, "asymmetry": 0.14, "isotope": "17O", "quadrupole_coupling_size_MHz": 8.96, "highest_NQR_line_MHz": 2.68}, "O7": {"Vzz_1e21_V_per_m2": 14.8, "asymmetry": 0.14, "isotope": "17O", "quadrupole_coupling_size_MHz": 9.18, "highest_NQR_line_MHz": 2.74}}}, "ground_state": {"method": "r²SCAN", "program": "dft", "energy_above_hull_meV_per_atom": 0, "magnetic_order": "none"}, "notes_on_the_results": {"notes": ["By Löwdin's projections, I1's p orbital along the axis of Vzz holds 1.11 electrons, and the two across it 0.83 each on average; I2's p orbital along the axis of Vzz holds 1.19 electrons, and the two across it 0.84 each on average. These counts move charge from anions to cations, so they compare only between sites with like neighbours, and to about 0.03 electron. In our tests such counts followed large changes of a gradient, but not always those of about 10%."]}, "run_times": {"this_property": ["r²SCAN single point with electric field gradients (42 atoms, 60 k-points): 24 s on 16 vCPUs (AMD EPYC).", "r²SCAN single point (42 atoms, 60 k-points): 36 s on 16 vCPUs (AMD EPYC).", "Together these used 16 vCPU-minutes."]}}